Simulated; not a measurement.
{"material": "amorphous In₆₂Zn₂₅Si₁₃ oxide", "nominal_atomic_percent": {"In": 25.41, "O": 59.02, "Si": 5.33, "Zn": 10.25}, "how_its_cells_were_made": "The learned potential PET-MAD-S 1.6 cooled 6 melts of about 101 atoms (starting temperature 3000 to 3600 K) at 66 to 220 K/ps, with its pressure corrected to DFT's, to 45% of their starting temperature, and then to 300 K in a few ps. VASP, in r²SCAN+rVV10 without spin, then relaxed each glass's atoms and volume at 0 K. Springs kept the hot anions from pairing. So fast a quench leaves more disorder than a real glass has, and the composition may really crystallise or unmix.", "cell": "Number 2 of 6. One cell's values scatter about the glass's.", "atoms_in_the_cell": {"In": 24, "O": 58, "Si": 6, "Zn": 10}, "structure": {"method": "A learned potential's quench, last relaxed in r²SCAN+rVV10 by our DFT code.", "cubic_cell_side_angstrom": 10.871, "positions_angstrom": {"In": [[4.76, 7.89, 2.92], [3.43, 2.16, 6.31], [7.05, 5.22, 3.44], [5.49, 10.47, 4.81], [2.29, 10.72, 3.32], [7.11, 2.14, 2.72], [6.26, 6.28, 9.84], [3.94, 4.97, 1.79], [6.03, 7.41, 6.35], [5.01, 10.46, 0.97], [0.81, 3.96, 6.96], [2.98, 4.28, 9.69], [0.51, 8.76, 5.52], [0.33, 9.47, 9.95], [10.13, 10.44, 2.39], [8.26, 8.51, 4.84], [5.63, 2.85, 10.74], [9.3, 5.83, 6.36], [1.58, 7.7, 2.0], [1.18, 2.75, 4.21], [6.72, 2.71, 6.58], [7.96, 0.82, 10.12], [8.01, 8.39, 1.03], [5.14, 10.77, 8.3]], "O": [[4.93, 4.86, 10.6], [0.23, 8.94, 1.01], [5.69, 0.59, 2.89], [3.17, 5.48, 7.99], [6.02, 8.79, 1.45], [3.75, 9.44, 4.17], [1.0, 9.09, 3.49], [2.37, 4.1, 5.48], [1.2, 1.95, 6.31], [10.46, 4.15, 5.16], [7.72, 7.86, 9.81], [7.95, 7.97, 7.13], [3.35, 1.06, 8.13], [1.33, 3.38, 8.86], [3.04, 6.56, 3.09], [7.4, 10.23, 8.59], [9.23, 2.44, 9.34], [6.16, 8.36, 4.44], [5.58, 6.07, 2.38], [5.89, 5.85, 7.82], [7.46, 10.39, 5.43], [8.73, 0.97, 3.57], [0.87, 0.61, 9.68], [0.07, 5.83, 7.6], [9.82, 9.04, 8.55], [9.92, 10.23, 5.27], [1.95, 8.07, 9.48], [2.19, 5.32, 0.5], [10.74, 3.82, 0.67], [8.89, 10.35, 0.54], [7.61, 6.25, 5.16], [8.52, 3.86, 2.76], [8.37, 4.21, 7.4], [2.06, 7.36, 6.02], [8.67, 1.78, 6.07], [5.37, 1.08, 6.34], [0.35, 5.98, 2.18], [3.55, 2.58, 10.68], [5.81, 0.7, 10.26], [1.94, 3.8, 2.5], [4.78, 3.63, 7.01], [3.11, 1.59, 4.27], [3.2, 0.45, 1.52], [7.95, 4.8, 10.03], [4.98, 9.2, 6.87], [3.77, 9.97, 9.95], [4.53, 6.03, 5.72], [4.63, 7.53, 9.61], [7.52, 2.36, 0.68], [8.96, 8.76, 2.88], [3.3, 8.27, 0.97], [8.33, 6.36, 1.72], [10.01, 7.28, 4.94], [6.85, 3.34, 4.6], [1.65, 9.85, 6.81], [0.6, 1.06, 3.02], [6.78, 2.73, 8.77], [5.21, 3.29, 2.07]], "Si": [[8.17, 3.63, 8.91], [8.75, 0.46, 5.15], [8.23, 8.81, 8.53], [4.53, 5.22, 7.14], [3.43, 8.38, 10.2], [1.01, 4.66, 1.46]], "Zn": [[3.23, 8.93, 6.23], [4.04, 1.92, 2.6], [2.79, 0.91, 10.19], [1.67, 6.9, 7.9], [2.7, 5.9, 4.88], [1.39, 0.62, 7.71], [0.15, 2.5, 10.06], [9.71, 6.81, 3.02], [8.94, 3.19, 4.61], [8.83, 4.5, 0.93]]}}, "density": {"method": "The volume that VASP's r²SCAN+rVV10 gave after the learned potential's quench.", "known_error": "It was 4% from the measured density (root mean square) in 45 oxide glasses and dense films.", "g_per_cm3": 5.82}, "thermal_conductivity": {"method": "Calculated by the harmonic theory of Allen and Feldman, in r²SCAN+rVV10 without spin, by our plane-wave PAW DFT code. That relaxed the cell's atoms again at its volume, to 0.003 eV/Å, and found its force constants by perturbation theory, at 500 eV and Γ. They were interpolated to 4×4×4 wavevectors, with the long-ranged forces of the Born charges. A mode's diffusivity sums its couplings to the others by the heat flux, and we gave that sum's delta function a Gaussian's standard deviation of 1 meV, which is four spacings of the lower half of the modes. The modes have Bose–Einstein statistics, and the structure is frozen at every temperature. Anharmonicity, the long free paths of sound waves, any electrons' heat and a film's interfaces are left out.", "known_error": "It usually reads low, and it failed its check on films. For about 55 bulk oxide glasses at room temperature, it gave a median 0.8 of the measured value, and 0.65 to 1.1 for eight in ten. About a quarter of those were measured as diffusivities, which we multiplied by our own heat capacities. For 19 oxide and nitride films the median was 0.8 too, but that range was 0.5 to 1.6, and it predicted the changes between one laboratory's films no better than assuming none. In–Zn and In–Ga–Zn oxides read 0.45 to 0.75, and no oxide of Hf or Zr could be checked. Other temperatures are nearly unchecked, and the cold values can be much lower still, as Si₃N₄'s was at 100 K.", "at_300_k_w_per_m_k": 0.675, "along_x_y_and_z_at_300_k_w_per_m_k": [0.665, 0.737, 0.623], "by_temperature_w_per_m_k": {"100 K": 0.403, "150 K": 0.516, "200 K": 0.591, "250 K": 0.641, "300 K": 0.675, "400 K": 0.716, "500 K": 0.739, "600 K": 0.753}}, "dielectric_response": {"method": "Perturbation theory in r²SCAN+rVV10 by our DFT code, on a shifted 2×2×2 mesh, with the ions' part from the harmonic modes at Γ. One soft mode can dominate that part in a cell.", "known_error": "These weren't themselves checked against measurements. In 356 oxide cells both constants were a median 2% above those of a method in VASP, whose static constant erred by about 25% against measured oxides. That one was 1.6 to 1.8 times too high for five of nine films with much La or Zr, and only 0.4 to 0.6 of the four highest measured constants, those of Nb₂O₅, SrTa₂O₆, LaLuO₃ and a bismuth borate.", "electronic_dielectric_constant": 3.93, "static_dielectric_constant": 16.0, "mean_born_charges_e": {"In": 3.2, "O": -2.02, "Si": 3.22, "Zn": 2.12}}, "notes_on_the_results": {"remarks": ["1 of the 6 melts showed Bragg peaks at first, and ended amorphous only when cooled again, faster."]}, "run_times": ["r²SCAN+rVV10 relaxation, perturbation theory with a field and Allen–Feldman sums in our DFT code (98 atoms): 646 s on 16 vCPUs (AMD EPYC)."]}